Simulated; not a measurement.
{"formula": "Y3CoAg2", "space_group": "Cmmm", "property": "orbital make-up of the electronic states", "method": {"name": "r²SCAN, with Löwdin's projections of the states", "program": "our DFT code", "known_error": "In our tests on 61 crystals, our DFT code and VASP agreed within 0.05 eV on a centre and 1 point on a share nine times in ten, but another choice of orbitals often changes a share by 10 to 60% of itself, and typically moves a centre by 0.1 eV, or by 0.3 for an early metal's d and 0.7 for a metal's p."}, "notes": ["Our DFT code projects the states on free atoms' orbitals, made orthogonal by Löwdin's method, and our own script averages over energy, so counts and shares are approximate.", "A shell's centre is the mean energy of the middle 80% of its filled states, over all its element's atoms, and its marks are the means around their 10% and 90% points. Its count includes its share of the bonds, so a formally empty shell has one too.", "Energies are from the Fermi level, and states are counted down to −12 eV, or −17 for Y 4d. A shell may have gaps between its marks, so its centre is a mean and needn't be a level. Weight in a distant band can pull a mark far out, and the centre too.", "Densities of states are of both spins, and are converged to about 5%, except beside narrow peaks and in dips. Those at the Fermi level are averaged over about 0.1 eV, so beside a steep edge they take in its tail.", "The rest of the states lies in shells that aren't named, such as most elements' outer s, or in no orbital, as between the atoms. Most metals' empty p shells aren't projected on, so their neighbours' counts and shares take in part of that weight.", "The d shell of Y is wide enough to take in part of the neighbours' states, so its weight in the filled states and at the Fermi level can be too high.", "The remaining notes are on the crystal's structure and ground state.", "r²SCAN puts the magnetic metals Cr, Fe and Co too low in energy beside many of their compounds, so one that has been made can seem unstable, most of all where that element is among its competing phases.", "r²SCAN can give a metal moments that are too large, or that the real one lacks, and can choose the wrong order."], "values": {"filled_shells": {"Y 4d": {"electrons_per_atom": 2.2, "centre_eV": -1.75, "lower_mark_eV": -4.7, "upper_mark_eV": -0.3}, "Co 3d": {"electrons_per_atom": 7.8, "centre_eV": -1.93, "lower_mark_eV": -3.1, "upper_mark_eV": -0.9}, "Ag 4d": {"electrons_per_atom": 9.7, "centre_eV": -5.25, "lower_mark_eV": -5.6, "upper_mark_eV": -4.8}}, "states_at_the_fermi_level_per_eV_per_atom": 0.61, "mean_states_per_eV_per_atom_in_ranges_from_the_fermi_level": {"−1.5 to 0 eV": 0.85, "−0.3 to 0 eV": 0.66, "0 to 0.3 eV": 0.57, "0 to 1.5 eV": 0.69}, "shares_at_the_fermi_level_percent": {"Y 4d": 59, "Co 3d": 9, "Ag 4d": 4, "the rest": 29}, "states_at_the_fermi_level_per_eV_per_atom_of_its_element": {"Y 4d": 0.72, "Co 3d": 0.32, "Ag 4d": 0.066}}, "structure": {"cell": {"a": 5.009, "b": 15.012, "c": 7.174}, "sites": [["Y", "4k", 0, 0, 0.2391], ["Y", "8n", 0, 0.3284, 0.2344], ["Co", "4i", 0, 0.1662, 0], ["Ag", "2b", 0.5, 0, 0], ["Ag", "2c", 0.5, 0, 0.5], ["Ag", "4j", 0, 0.1643, 0.5]], "relaxed_in": "r²SCAN", "starting_structure": "a guess, made by putting other elements into a known structure and scaling its cell"}, "ground_state": {"method": "r²SCAN", "program": "our DFT code", "energy_above_hull_meV_per_atom": 14, "magnetic_order": "antiferromagnetic"}, "notes_on_the_results": {"notes": ["Within 1.5 eV of the Fermi level the density of states, per eV and atom and averaged over about 0.1 eV, is highest (1.45) at −1.20 eV. It stays above half of that from −1.43 to −0.63 eV. Within 1.5 eV of the Fermi level it is lowest (0.17) at +1.35 eV."]}, "run_times": {"this_property": ["Our DFT code, r²SCAN single point with density of states (24 atoms, 8×8×8 k-mesh, 14×14×14 k-mesh for the density of states, spin-polarised): 10 min on 16 vCPUs (AMD EPYC)."]}}